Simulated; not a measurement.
{"formula": "Na4BaSi2Se6", "space_group": "C2", "property": "Bader charges", "method": {"name": "r²SCAN+rVV10, with Bader's analysis of the density", "program": "our DFT code", "known_error": "In our tests on over 100 crystals, our DFT code's and VASP's mean charges of an element differed by 0.01 e in the median, and by about 0.3 e at most, in perchlorates, where our DFT code's match a calculation with all the electrons."}, "notes": ["A Bader charge is not an oxidation state: in a salt it's usually smaller, and in an alloy it also counts how the atoms share the space.", "Our own script averages the atoms' charges, and gives any maximum of the density on a bond between two like atoms of a non-metal or metalloid to those atoms.", "The remaining notes are on the crystal's structure and ground state.", "The gap in r²SCAN+rVV10 is typically 20 to 30% too narrow, by our tests."], "structure": {"cell": {"a": 7.19, "b": 12.398, "c": 7.962, "beta": 107.83}, "sites": [["Na", "2a", 0, 0, 0], ["Na", "2a", 0, 0.3192, 0], ["Na", "2a", 0, 0.6563, 0], ["Na", "2b", 0, 0.4909, 0.5], ["Ba", "2b", 0, 0.1584, 0.5], ["Si", "4c", 0.0506, 0.8259, 0.6555], ["Se", "4c", 0.2176, 0.836, 0.2498], ["Se", "4c", 0.2196, 0.6691, 0.752], ["Se", "4c", 0.2502, 0.9712, 0.7544]], "relaxed_in": "r²SCAN+rVV10", "starting_structure": "a calculated one from the Open Quantum Materials Database"}, "values": {"mean_charges_e": {"Na": 0.86, "Ba": 1.46, "Si": 1.67, "Se": -1.37}, "mean_basin_volumes_Å3": {"Na": 10.0, "Ba": 27.7, "Si": 11.0, "Se": 41.4}}, "ground_state": {"method": "r²SCAN+rVV10", "program": "our DFT code", "energy_above_hull_meV_per_atom": 0, "magnetic_order": "none"}, "run_times": {"this_property": ["Our DFT code, r²SCAN+rVV10 single point with Bader charges (13 atoms, 108 k-points): 12 s on 16 vCPUs (AMD EPYC)."]}}